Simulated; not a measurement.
{"formula": "Ba8PdAu4", "space_group": "R-3m", "property": "optical response and colour of a metal", "method": {"name": "r²SCAN", "program": "dft", "known_error": "In our tests on 21 metals, its reflectance near 633 nm missed the measured one by 4 percentage points in the median, but by 19 to 28 in copper, TiN and AuAl₂, and in an earlier test by 38 in VN."}, "notes": ["The spectrum is that of independent particles, without local fields or spin–orbit coupling. The free electrons' damping isn't calculated, but taken as 0.1 eV. The transitions between bands are smeared by 0.1 eV, and their lifetimes, which would smooth peaks and dips, are left out.", "A reflectance is a flat surface's at normal incidence, and the colour is that of its mirror reflection in daylight. They and ε are means over polarisations. The film is free-standing and has that mean ε, and the sunlight is AM1.5G. The sphere is far smaller than the wavelength, and a value for a range is a mean over photon energy.", "r²SCAN puts the filled d bands of Au too high, so any transitions from them begin too low, in a true metal by some tenths of an eV.", "The lowest plasmon is taken as the first energy at which ε₁ rises through zero with an ε₂ under 2, or under 5 if that zero is sharp. The strongest peak of energy loss can lie far higher."], "structure": {"cell": {"a": 9.413, "c": 22.772}, "sites": [["Ba", "6c", 0, 0, 0.244], ["Ba", "18h", 0.1604, 0.8396, 0.0843], ["Pd", "3a", 0, 0, 0], ["Au", "3b", 0, 0, 0.5], ["Au", "9d", 0.5, 0, 0.5]], "relaxed_in": "r²SCAN", "starting_structure": "a calculated one from the Alexandria database"}, "values": {"unscreened_plasma_energy_of_free_electrons_eV": 1.9, "least_unscreened_plasma_energy_over_polarisations_eV": 1.82, "polarisation_of_plasmon_and_onset": "along c", "lowest_plasmon_eV": 3.02, "interband_onset_eV": null, "width_of_clear_window_above_plasmon_eV": 0.0, "reflectance_percent": {"450 nm": 41, "550 nm": 58, "633 nm": 59, "650 nm": 59}, "permittivity_at_633_nm": {"ε1": -6.1, "ε2": 8.2}, "interband_ε2": {"0.5 eV": 42, "0.75 eV": 29, "1 eV": 25, "1.25 eV": 24, "1.5 eV": 15, "2 eV": 7.6, "3 eV": 2.3, "5 eV": 3.0}, "plasmonic_quality_−ε1/ε2_at_633_nm": 0.75, "colour_CIELAB": {"L*": 81, "a*": -7, "b*": 14, "C*": 16}, "sunlight_absorbed_by_an_opaque_piece_percent": 43, "daylight_through_a_10_nm_film_percent": 54, "width_of_hyperbolic_range_eV": 0.0, "absorption_of_a_small_sphere_in_water_um2_per_um3": {"400 to 700 nm": 53, "700 to 1350 nm": 8.1}, "mean_interband_ε2_from_800_to_2500_nm": 26}, "ground_state": {"method": "r²SCAN", "program": "dft", "energy_above_hull_meV_per_atom": 21, "magnetic_order": "none"}, "notes_on_the_results": {"notes": ["The free electrons' plasma energy is 1.90 eV (1.8 across c and 2.0 along c). The plasmon is given for light polarised along c, where the crystal conducts best. With the transitions between bands, the lowest plasmon lies at 3.02 eV, where that polarisation's ε₁ rises through zero and ε₂, with the free electrons' part, is 1.6. By axis, the lowest plasmons are: 7.34 eV (a zero at 3.41 eV is too damped) across c and 3.02 eV along c.", "Up to 8 eV, the mean ε₂ of the transitions between bands has local peaks of 4.5 at 4.5 eV and 4.1 at 5.6 eV. For light polarised along c, the ε₂ of the transitions between bands is already over 1 at 0.3 eV, the lowest energy that is looked at, so no onset is given. It is over 1 at the plasmon, so no clear window, in which it would stay under 1, opens there.", "At 633 nm, depending on the polarisation, it reflects 59% across c and 61% along c, a contrast of 3 points by the unrounded values.", "Between 0.5 and 5 eV, a small sphere of it in water absorbs with its most prominent peak at 2.57 eV, where its cross-section for each volume is 98 μm² per μm³ and ε is −3.0 + 2.2i. The sphere's plasmon needs ε₁ near −3.5 and a small ε₂.", "From 4.58 eV to 4.96 eV, ε₁ is negative for one polarisation and positive for another, and that is the widest of several such stretches. But to count as hyperbolic it has to be larger in size than ε₂ in both, and no such range is 0.05 eV wide. Within that stretch it comes nearest at 4.80 eV, where ε is 1.1 + 2.8i across c and −1.3 + 3.4i along c."]}, "run_times": {"this_property": ["r²SCAN single point with independent-particle optics (13 atoms, 5×5×5 k-mesh, 283 bands, k·p interpolation between the k-points): 4.7 min on 4 vCPUs (AMD EPYC)."]}}